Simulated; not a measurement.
{"formula": "TlAcI", "space_group": "R-3m", "property": "spin–orbit splittings at the band edges", "method": {"name": "r²SCAN with spin–orbit coupling", "program": "dft", "known_error": "In our tests on 11 semiconductors with no atom heavier than tellurium, r²SCAN's split-off energies were typically 5% under the measured ones (in Carrier and Wei, arXiv:cond-mat/0403409), while its gaps are usually too narrow, and its spin splittings have had only one test against measurement (Sakano et al., arXiv:1205.3005)."}, "notes": ["The bands, and so the gap, were made self-consistent with spin–orbit coupling, with no atom moved.", "The crystal has an inversion, which with time reversal keeps every level twofold, so no band's spins are split.", "Coordinates of k are in the reciprocal axes of the conventional cell.", "The remaining notes are on the crystal's structure and ground state.", "Without spin–orbit coupling, the gap in r²SCAN+rVV10 of a halide of Tl or Pb is typically about 10% too narrow.", "With spin–orbit coupling a gap in r²SCAN+rVV10 is usually too narrow, so it needn't be nearer the real one than the gap without."], "values": {"r²SCAN_gap_without_the_coupling_eV": 0.52, "r²SCAN_gap_with_the_coupling_eV": 0.39, "valence_top_at": "zone-boundary point k = (0, 0, 1.5)", "conduction_bottom_at": "zone-boundary point k = (0, 0.5, 1)", "valence_spin_splitting_meV": 0, "valence_spin_splitting_coefficient_α_eV_Å": 0, "conduction_spin_splitting_meV": 0, "conduction_spin_splitting_coefficient_α_eV_Å": 0}, "structure": {"cell": {"a": 4.817, "c": 35.47}, "sites": [["Tl", "6c", 0, 0, 0.1515], ["Ac", "6c", 0, 0, 0.4357], ["I", "6c", 0, 0, 0.2877]], "relaxed_in": "r²SCAN+rVV10", "starting_structure": "a calculated one from the Alexandria database"}, "ground_state": {"method": "r²SCAN+rVV10", "program": "dft", "energy_above_hull_meV_per_atom": 0, "magnetic_order": "none"}, "notes_on_the_results": {"notes": ["Without the coupling, the valence edge at the zone-boundary point k = (0, 0, 1.5) has three levels within 366 meV. With it, the second pair of levels there lies 209 meV lower than the first, and the third 1.06 eV lower. The closest fit to one threefold level has a split-off energy of 919 meV. That doesn't count as a value, since levels so far apart may be unrelated, and fit by chance.", "Without the coupling, the conduction edge isn't a threefold level that lies clear of the other bands, so it gets no split-off energy."]}, "run_times": {"this_property": ["r²SCAN single point, 2 runs (6 atoms): 11 s (49 k-points) and 15 s (200 k-points) on 4 vCPUs (Intel Xeon).", "r²SCAN single point with band energies, 2 runs (6 atoms, 100 k-points): 15 s (bands at 80 k-points) and 18 s (bands at 26 k-points) on 4 vCPUs.", "r²SCAN+SOC single point with band energies (6 atoms, 100 k-points, with a search for the band edges over many further k-points): 2.7 min on 16 vCPUs (Intel Xeon).", "Together these used 47 vCPU-minutes."]}}